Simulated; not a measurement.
{"formula": "FeB4", "space_group": "P6_3/mmc", "property": "orbital make-up of the electronic states", "method": {"name": "r²SCAN, with Löwdin's projections of the states", "program": "our DFT code", "known_error": "In our tests on 61 crystals, our DFT code and VASP agreed within 0.05 eV on a centre and 1 point on a share nine times in ten, but another choice of orbitals often changes a share by 10 to 60% of itself, and typically moves a centre by 0.1 eV, or by 0.3 for an early metal's d and 0.7 for a metal's p."}, "notes": ["Our DFT code projects the states on free atoms' orbitals, made orthogonal by Löwdin's method, and our own script averages over energy, so counts and shares are approximate.", "A shell's centre is the mean energy of the middle 80% of its filled states, over all its element's atoms, and its marks are the means around their 10% and 90% points. Its count includes its share of the bonds, so a formally empty shell has one too.", "Energies are from the Fermi level, and states are counted down to −12 eV, or −17 for B 2p. A shell may have gaps between its marks, so its centre is a mean and needn't be a level. Weight in a distant band can pull a mark far out, and the centre too.", "Densities of states are of both spins, and are converged to about 5%, except beside narrow peaks and in dips. Those at the Fermi level are averaged over about 0.1 eV, so beside a steep edge they take in its tail.", "The rest of the states lies in shells that aren't named, such as most elements' outer s, or in no orbital, as between the atoms. Most metals' empty p shells aren't projected on, so their neighbours' counts and shares take in part of that weight.", "The remaining notes are on the crystal's structure and ground state.", "r²SCAN puts the magnetic metals Cr, Fe and Co too low in energy beside many of their compounds, so one that has been made can seem unstable, most of all where that element is among its competing phases.", "r²SCAN can give a metal moments that are too large, or that the real one lacks, and can choose the wrong order."], "caution": "The crystal's structure or ground state is in some doubt; see the notes after the results.", "values": {"filled_shells": {"Fe 3d": {"electrons_per_atom": 6.8, "centre_eV": -2.83, "lower_mark_eV": -5.8, "upper_mark_eV": -0.7}, "B 2p": {"electrons_per_atom": 2.4, "centre_eV": -6.59, "lower_mark_eV": -12.6, "upper_mark_eV": -2.4}}, "states_at_the_fermi_level_per_eV_per_atom": 0.27, "mean_states_per_eV_per_atom_in_ranges_from_the_fermi_level": {"−1.5 to 0 eV": 0.32, "−0.3 to 0 eV": 0.32, "0 to 0.3 eV": 0.25, "0 to 1.5 eV": 0.24}, "shares_at_the_fermi_level_percent": {"Fe 3d": 70, "B 2p": 26, "the rest": 4}, "states_at_the_fermi_level_per_eV_per_atom_of_its_element": {"Fe 3d": 0.96, "B 2p": 0.087}}, "structure": {"cell": {"a": 2.868, "c": 10.037}, "sites": [["Fe", "2c", "1/3", "2/3", 0.25], ["B", "4f", "1/3", "2/3", 0.0437], ["B", "4f", "1/3", "2/3", 0.6246]], "relaxed_in": "r²SCAN", "starting_structure": "a calculated one from the Open Quantum Materials Database"}, "ground_state": {"method": "r²SCAN", "program": "our DFT code", "energy_above_hull_meV_per_atom": 52, "magnetic_order": "ferromagnetic"}, "notes_on_the_results": {"notes": ["Within 1.5 eV of the Fermi level the density of states, per eV and atom and averaged over about 0.1 eV, is highest (0.54) at −1.35 eV. It stays above half of that from −1.98 to −0.98 eV, which reaches beyond those 1.5 eV. Within 1.5 eV of the Fermi level it is lowest (0.17) at +0.90 eV.", "The remaining notes are on the crystal's structure and ground state.", "Another structure of this formula, a measured one (COD 1512396) in space group Pnnm, lies 38 meV per atom below the crystal."]}, "run_times": {"this_property": ["Our DFT code, r²SCAN single point with density of states, 2 runs (10 atoms, 4,732-point k-mesh for the density of states, spin-polarised): 16 s (784 k-points) and 30 s (2,646 k-points) on 16 vCPUs (AMD EPYC)."]}}